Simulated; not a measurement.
{"material": "amorphous SiO₂/largely crystalline HfO₂ with an oxide layer of 75% Th and 25% Mo", "family": "dipole layers between amorphous silica and largely crystalline hafnia", "design": {"dopant": "Mo", "codopant": "Th", "share": 75}, "added_cations_1e14_per_cm2": {"Mo": 1.81, "Th": 5.44}, "method": "Learned potentials made this structure. NEP89 quenched the two films, and PET-MAD relaxed them, and then, with every mass set to 25 u, melted the middle of the stack at 5000 K, held it at 3200 K for 4.5 ps, cooled it to 1400 K in 9 ps and then to 100 K, and relaxed it. r²SCAN at 500 eV (PAW, Γ point, dipole correction) then relaxed it for up to 12 steps, towards 0.12 eV/Å. Atoms tagged 0 stayed where the potentials put them, and those tagged 2 moved as one body. The undoped stacks' and crystalline oxides' values were calculated beforehand in the DFT code, with the same PAW files. A threshold shift is the vacuum step of a blank, which is the same stack with a layer of HfO₂, less this stack's.", "check_against_measurements": "This method missed its check: for six elements, differences between mean shifts were 0.32 V off, where 0.25 was allowed and predicting no change gives 0.44. That supports a large change's direction, and not its size. The other quantities are unchecked. No measured shift was compared for Mo. No measured shift was compared for Th.", "limits": "There is no silicon channel, gate metal or fixed charge, and the layer was put at the interface by hand. The potentials have no explicit long-range electrostatics. PET-MAD's energies favour large dipoles more than r²SCAN's do, so it probably exaggerates differences between layers. The slab's free faces can set its gap. The melt's height is fixed by an assumed volume for each oxide, which the added thickness mostly repeats.", "note": "This is one small glass. Its step scatters from glass to glass by 0.6 to 1.2 V, depending on the layer, so only the mean of many is a prediction. A state's shares are as the DFT code divides it among the atoms, and another division would give other shares.", "zero_of_the_shifts": "The blank only adds HfO₂ to HfO₂, which should shift nothing, yet its vacuum step lies 0.26 ± 0.05 V from that of the stack with no layer, for an unknown cause. So the zero of these shifts is unsure by about that much, and those from the blank were mostly more negative than the measured ones.", "threshold_shift_of_all_cells_V": {"mean": -0.302, "standard_error": 0.068, "cells": 125, "mean_from_the_stack_with_no_layer": -0.033}, "r2SCAN": {"vacuum_step_hafnia_less_silica_eV": -1.3, "slab_gap_eV": 2.525, "highest_filled_state_shares": {"O": 0.93, "Si": 0.01, "Hf": 0.01, "Th": 0.05, "Mo": 0.0}, "lowest_empty_state_shares": {"O": 0.4, "Si": 0.0, "Hf": 0.03, "Th": 0.03, "Mo": 0.54}, "threshold_shift_V": -0.628, "largest_force_left_eV_per_angstrom": 0.513, "dopants": {"Mo": {"effective_coordination_number": 3.87, "oxygen_bond_angstrom": 1.772, "share_of_its_oxygens_on_Si": 0.0, "share_of_its_oxygens_on_Hf": 0.38}, "Th": {"effective_coordination_number": 5.57, "oxygen_bond_angstrom": 2.318, "share_of_its_oxygens_on_Si": 0.32, "share_of_its_oxygens_on_Hf": 0.45}}, "Si_O_Si_bridges": 44, "oxygens_on_one_Si": 8, "O_O_bonds": 0}, "structure_from_the_learned_potentials": {"cell_angstrom": [10.5, 10.5, 30.0], "elements": "O O O O Si O O Si Si Si O O Si O O O O Si Si O O O O O Si Si O Si O O O O O Si Si Si O Si Si Si Si O O O O O O Si O O O O O O O O O O Si Si Si O O Si O O Si O O O Si O O O O O Hf O O Hf O O O O Hf O O O O O O O Hf O Hf O Hf O O Hf O O Hf Hf Hf Hf O Hf Hf O O Hf O O Hf O O O O O O Hf Hf O Hf O O O O O Hf Hf Hf O O Hf O Hf O O Hf O O O O O O Th O Mo Th O Th Th O O O O O O Th O O O Th O O Mo O O", "tags": "10110100000110001001000101100101011111111000110110010101111011101001000121111222212212211111221112221112111221121212212121112112121222221221122211111111111111111111111111", "positions_angstrom": [[2.373, 6.583, 10.276], [8.428, 9.501, 7.406], [1.271, 2.579, 9.545], [1.037, 5.986, 12.852], [6.46, 1.243, 5.929], [5.844, 2.768, 18.879], [7.334, 5.438, 5.646], [0.918, 10.482, 6.444], [5.293, 10.36, 8.174], [8.407, 6.592, 6.105], [3.147, 2.494, 6.012], [7.502, 7.037, 11.952], [7.551, 8.52, 11.3], [2.041, 4.934, 5.983], [6.105, 4.55, 7.896], [6.341, 0.931, 7.522], [5.001, 10.302, 9.752], [0.314, 2.493, 8.256], [7.405, 8.448, 8.101], [1.718, 9.955, 10.225], [0.814, 1.424, 7.166], [8.409, 8.034, 5.274], [5.873, 8.886, 7.713], [4.786, 5.404, 9.984], [0.693, 5.272, 6.85], [5.031, 10.21, 11.36], [5.536, 1.169, 11.869], [3.574, 0.929, 6.058], [9.287, 2.164, 8.649], [5.289, 2.809, 9.773], [3.861, 0.274, 7.533], [3.624, 9.83, 12.073], [2.281, 0.068, 5.546], [0.529, 9.443, 9.24], [2.507, 6.078, 13.539], [0.01, 4.954, 12.075], [6.725, 4.525, 14.081], [0.879, 6.522, 9.634], [9.012, 1.202, 9.949], [7.826, 3.695, 13.1], [2.125, 10.445, 11.727], [7.872, 6.982, 7.597], [10.147, 10.115, 5.495], [5.003, 0.852, 5.259], [8.553, 9.509, 12.012], [0.156, 7.944, 9.714], [0.218, 3.897, 7.515], [6.329, 2.189, 10.867], [2.416, 1.549, 11.645], [9.927, 5.966, 6.079], [1.153, 6.205, 8.078], [5.986, 8.958, 11.781], [7.592, 0.254, 5.269], [1.168, 10.09, 12.947], [3.555, 4.084, 8.023], [7.391, 1.24, 10.098], [3.761, 6.13, 12.382], [6.997, 3.399, 11.714], [1.777, 2.878, 11.045], [6.264, 4.364, 6.264], [3.445, 5.547, 10.856], [9.719, 10.32, 9.49], [10.477, 5.486, 10.522], [4.898, 4.13, 8.937], [9.622, 1.592, 11.365], [6.743, 2.852, 5.815], [3.355, 4.049, 6.397], [2.908, 4.039, 10.967], [0.94, 9.397, 7.648], [4.732, 4.597, 5.709], [8.635, 9.6, 5.797], [7.548, 8.493, 9.698], [4.537, 9.564, 22.925], [8.235, 9.337, 19.104], [0.667, 4.178, 20.588], [8.41, 4.398, 21.131], [9.373, 0.648, 19.105], [7.306, 0.818, 24.685], [2.008, 9.562, 22.719], [0.766, 2.564, 24.307], [7.305, 7.82, 24.696], [8.206, 4.966, 16.703], [7.305, 4.313, 24.691], [4.862, 4.318, 24.733], [1.672, 9.679, 20.535], [4.862, 7.812, 24.736], [4.541, 2.566, 22.92], [8.376, 7.813, 21.116], [3.052, 9.523, 19.121], [5.912, 4.285, 20.861], [5.147, 0.121, 16.551], [0.315, 6.109, 18.966], [6.01, 2.565, 24.314], [9.784, 9.564, 22.928], [1.955, 2.53, 20.667], [3.697, 7.901, 17.114], [7.076, 2.54, 20.55], [4.863, 0.817, 24.736], [7.256, 6.073, 22.736], [6.009, 9.564, 24.317], [5.551, 6.082, 19.032], [5.783, 7.831, 20.869], [6.262, 4.583, 16.097], [0.76, 6.065, 24.31], [4.331, 7.794, 19.278], [6.907, 9.525, 20.623], [2.804, 7.378, 14.484], [3.422, 7.814, 23.205], [6.005, 6.065, 24.317], [0.63, 1.075, 20.338], [3.028, 5.939, 18.927], [8.669, 7.816, 23.218], [3.109, 2.71, 19.034], [7.255, 9.566, 22.732], [6.893, 6.112, 20.669], [4.539, 6.066, 22.917], [10.118, 4.318, 24.738], [0.211, 9.504, 19.046], [2.059, 7.818, 24.683], [8.394, 0.75, 20.977], [9.785, 6.068, 22.924], [1.767, 6.067, 20.56], [9.642, 7.793, 19.475], [3.096, 0.817, 21.066], [3.425, 4.316, 23.202], [2.669, 0.882, 16.584], [0.073, 1.491, 17.577], [2.012, 2.567, 22.719], [8.602, 10.024, 15.108], [2.059, 4.312, 24.676], [9.524, 4.505, 19.497], [3.427, 0.815, 23.202], [8.673, 4.317, 23.217], [10.118, 0.816, 24.736], [9.788, 2.568, 22.924], [0.764, 9.562, 24.309], [3.15, 7.683, 20.968], [8.676, 0.816, 23.214], [2.058, 0.812, 24.673], [8.268, 2.394, 13.876], [4.513, 4.301, 19.348], [2.009, 6.071, 22.723], [10.116, 7.813, 24.741], [7.261, 2.57, 22.73], [5.575, 8.746, 14.642], [5.689, 9.292, 18.829], [0.711, 3.504, 12.083], [7.256, 9.62, 16.699], [0.647, 7.81, 20.861], [9.161, 6.423, 16.071], [5.999, 6.932, 13.477], [0.656, 1.892, 14.849], [3.654, 9.377, 15.461], [4.478, 0.833, 18.701], [3.2, 4.382, 21.046], [9.071, 7.744, 17.247], [2.849, 4.847, 14.504], [9.058, 4.756, 12.771], [1.588, 3.749, 16.86], [4.568, 4.246, 17.096], [9.546, 0.517, 13.381], [5.508, 6.236, 15.659], [0.34, 6.105, 15.764], [8.291, 6.092, 19.222], [2.872, 5.766, 16.534], [7.916, 0.846, 17.668], [5.901, 0.815, 20.577], [1.29, 2.046, 16.452], [8.242, 7.006, 14.71], [8.716, 2.71, 19.241]]}, "structure_after_r2SCAN": {"cell_angstrom": [10.5, 10.5, 30.0], "elements": "O O O O Si O O Si Si Si O O Si O O O O Si Si O O O O O Si Si O Si O O O O O Si Si Si O Si Si Si Si O O O O O O Si O O O O O O O O O O Si Si Si O O Si O O Si O O O Si O O O O O Hf O O Hf O O O O Hf O O O O O O O Hf O Hf O Hf O O Hf O O Hf Hf Hf Hf O Hf Hf O O Hf O O Hf O O O O O O Hf Hf O Hf O O O O O Hf Hf Hf O O Hf O Hf O O Hf O O O O O O Th O Mo Th O Th Th O O O O O O Th O O O Th O O Mo O O", "tags": "10110100000110001001000101100101011111111000110110010101111011101001000121111222212212211111221112221112111221121212212121112112121222221221122211111111111111111111111111", "positions_angstrom": [[2.34, 6.62, 10.227], [8.428, 9.501, 7.406], [1.278, 2.595, 9.54], [0.993, 6.013, 12.763], [6.46, 1.243, 5.929], [5.282, 2.764, 18.714], [7.334, 5.438, 5.646], [0.918, 10.482, 6.444], [5.293, 10.36, 8.174], [8.407, 6.592, 6.105], [3.147, 2.494, 6.012], [7.529, 7.057, 11.967], [7.594, 8.519, 11.282], [2.041, 4.934, 5.983], [6.105, 4.55, 7.896], [6.341, 0.931, 7.522], [5.004, 10.308, 9.755], [0.314, 2.493, 8.256], [7.405, 8.448, 8.101], [1.652, 9.946, 10.304], [0.814, 1.424, 7.166], [8.409, 8.034, 5.274], [5.873, 8.886, 7.713], [4.788, 5.442, 9.923], [0.693, 5.272, 6.85], [5.065, 10.229, 11.36], [5.536, 1.196, 11.872], [3.574, 0.929, 6.058], [9.287, 2.164, 8.649], [5.264, 2.803, 9.764], [3.861, 0.274, 7.533], [3.646, 9.849, 12.064], [2.281, 0.068, 5.546], [0.508, 9.443, 9.245], [2.495, 6.184, 13.356], [-0.019, 4.936, 12.026], [6.703, 4.493, 14.093], [0.839, 6.525, 9.616], [9.025, 1.204, 9.954], [7.774, 3.695, 13.065], [2.143, 10.494, 11.756], [7.872, 6.982, 7.597], [10.147, 10.115, 5.495], [5.003, 0.852, 5.259], [8.685, 9.482, 11.874], [0.113, 7.943, 9.695], [0.218, 3.897, 7.515], [6.319, 2.215, 10.859], [2.464, 1.584, 11.62], [9.927, 5.966, 6.079], [1.153, 6.205, 8.078], [6.062, 9.024, 11.796], [7.592, 0.254, 5.269], [1.295, 10.215, 13.089], [3.555, 4.084, 8.023], [7.405, 1.263, 10.13], [3.772, 6.282, 12.247], [6.943, 3.464, 11.672], [1.801, 2.912, 11.029], [6.264, 4.364, 6.264], [3.444, 5.604, 10.776], [9.705, 10.332, 9.442], [10.448, 5.453, 10.47], [4.898, 4.13, 8.937], [9.672, 1.554, 11.369], [6.743, 2.852, 5.815], [3.355, 4.049, 6.397], [2.914, 4.096, 10.947], [0.94, 9.397, 7.648], [4.732, 4.597, 5.709], [8.635, 9.6, 5.797], [7.528, 8.471, 9.688], [3.975, 9.617, 22.666], [7.73, 9.494, 18.849], [0.081, 4.23, 20.241], [7.864, 4.47, 20.833], [8.959, 0.767, 18.935], [6.744, 0.87, 24.425], [1.446, 9.615, 22.459], [0.204, 2.617, 24.048], [6.744, 7.873, 24.437], [8.284, 4.851, 16.801], [6.744, 4.366, 24.431], [4.3, 4.371, 24.474], [1.153, 9.692, 20.329], [4.3, 7.865, 24.476], [3.979, 2.619, 22.66], [7.833, 7.895, 20.854], [2.539, 9.542, 18.913], [5.343, 4.346, 20.659], [4.85, 0.261, 16.337], [-0.279, 6.179, 18.653], [5.449, 2.618, 24.054], [9.222, 9.616, 22.668], [1.318, 2.56, 20.363], [3.425, 8.033, 16.864], [6.518, 2.586, 20.354], [4.302, 0.869, 24.476], [6.695, 6.126, 22.476], [5.447, 9.617, 24.057], [4.985, 6.135, 18.844], [5.248, 7.903, 20.659], [6.263, 4.613, 16.097], [0.199, 6.118, 24.05], [3.836, 7.885, 19.075], [6.398, 9.591, 20.382], [2.653, 7.499, 14.286], [2.861, 7.867, 22.945], [5.443, 6.118, 24.057], [0.053, 1.003, 20.397], [2.493, 5.989, 18.654], [8.108, 7.869, 22.959], [2.562, 2.766, 18.741], [6.694, 9.619, 22.472], [6.352, 6.175, 20.431], [3.978, 6.119, 22.657], [9.556, 4.371, 24.478], [-0.264, 9.597, 18.811], [1.497, 7.87, 24.423], [7.849, 0.823, 20.748], [9.224, 6.121, 22.664], [1.205, 6.085, 20.265], [9.105, 7.89, 19.22], [2.57, 0.904, 20.775], [2.864, 4.368, 22.942], [2.263, 0.859, 16.606], [-0.031, 2.155, 18.095], [1.45, 2.62, 22.459], [8.108, 9.77, 14.663], [1.497, 4.364, 24.416], [8.922, 4.545, 19.116], [2.866, 0.868, 22.942], [8.112, 4.369, 22.957], [9.557, 0.869, 24.477], [9.226, 2.621, 22.664], [0.202, 9.615, 24.049], [2.6, 7.708, 20.732], [8.114, 0.868, 22.954], [1.497, 0.865, 24.413], [8.174, 2.332, 13.755], [4.0, 4.329, 19.149], [1.448, 6.124, 22.464], [9.555, 7.866, 24.481], [6.699, 2.623, 22.47], [5.33, 8.778, 14.548], [5.194, 9.372, 18.631], [0.729, 3.506, 12.076], [6.935, 9.697, 16.453], [0.1, 7.828, 20.593], [9.177, 6.405, 16.149], [6.037, 6.976, 13.514], [0.05, 1.725, 15.266], [3.377, 9.554, 15.168], [3.942, 0.854, 18.53], [2.615, 4.407, 20.781], [8.753, 7.905, 17.02], [2.967, 4.976, 14.286], [9.039, 4.703, 12.724], [1.518, 3.846, 16.39], [4.458, 4.351, 16.866], [9.441, 0.471, 13.37], [5.786, 6.378, 15.722], [0.396, 6.338, 15.859], [7.711, 6.199, 18.959], [2.811, 5.9, 16.318], [8.117, 0.841, 17.103], [5.365, 0.849, 20.394], [1.014, 2.184, 16.633], [8.394, 6.686, 14.648], [8.034, 2.739, 18.981]]}, "run_times": ["melt and quench of 2 cells with the learned potential PET-MAD, 64 runs (170 atoms): 2,316 to 6,025 s each on 4 vCPUs (AMD EPYC, Intel Xeon).", "r²SCAN relaxation, 127 runs (170 atoms): 137 to 1,621 s each on 16 vCPUs (AMD EPYC, Intel Xeon).", "HSE06 single point, 4 runs (170 atoms): 528 to 2,302 s each on 16 vCPUs (AMD EPYC, Intel Xeon)."]}